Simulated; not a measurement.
{"formula": "TeSe3O", "space_group": "P1", "property": "point defect", "of": {"defect": "C on O's site", "site": ["O", "1a", 0.3326, 0.8015, 0.0154]}, "method": {"name": "r²SCAN+rVV10 supercell at one k-point, searched from several starting structures in PBEsol, corrected for its size, and set against HSE06's band edges", "program": "VASP 6.6.1, with our DFT code for the band edges and the permittivity, and pydefect 0.10.1 for the correction", "known_error": "Twenty-four acceptors' levels were 0.26 eV from measured ones on average, and mostly too deep; formation energies were 0.5 eV off for Schottky and Frenkel pairs, nearly all in halides, and a like calculation of neutral oxygen vacancies was 0.8 eV off."}, "notes": ["Charges from 0 to −2 were calculated, in a supercell of 50 atoms whose images lie 11.1 Å apart. There, at one mean-value k-point, away from Γ, VASP relaxed eleven defect structures with PBEsol, and then, with r²SCAN+rVV10, the best at each charge that the defect held. A relaxation stops, often at its first step in the second functional, once it is predicted to gain under 4 meV more in the first or 8 meV in the second, and that gain is counted. One that runs out of steps may have up to 50 meV left. The size correction (after Kumagai and Oba) uses a static permittivity of 11 to 33 by axis. Of two sites it is on the one that is lowest at a charge of −2, by 0.39 eV in PBEsol. Its other charges were started only there, and on another site its levels may differ.", "Only the nearest neighbours are listed, so longer bonds may be left out.", "The remaining notes are on the crystal's structure and ground state.", "The gap in r²SCAN+rVV10 is typically 20 to 30% too narrow, by our tests.", "With spin–orbit coupling a gap in r²SCAN+rVV10 is usually too narrow, so it needn't be nearer the real one than the gap without."], "caution": "Some of these results are doubtful; see the notes after them.", "structure": {"cell": {"a": 4.292, "b": 6.213, "c": 9.954, "alpha": 101.27, "beta": 98.02, "gamma": 95.71}, "sites": [["Te", "1a", 0, 0, 0], ["Te", "1a", 0.3267, 0.5529, 0.8576], ["Se", "1a", 0.1193, 0.5622, 0.3597], ["Se", "1a", 0.2708, 0.9002, 0.7171], ["Se", "1a", 0.2645, 0.2219, 0.4055], ["Se", "1a", 0.4219, 0.3339, 0.0748], ["Se", "1a", 0.8498, 0.7148, 0.5411], ["Se", "1a", 0.8767, 0.9728, 0.251], ["O", "1a", 0.3326, 0.8015, 0.0154], ["O", "1a", 0.7718, 0.6078, 0.887]], "relaxed_in": "r²SCAN+rVV10", "starting_structure": "a calculated one from the Alexandria database"}, "values": {"stable_charges": null, "transition_levels": null, "formation_energy_with_fermi_level_at_valence_band_top_eV": null, "formation_energy_with_fermi_level_in_mid_gap_eV": null}, "ground_state": {"method": "r²SCAN+rVV10", "program": "our DFT code", "energy_above_hull_meV_per_atom": 111, "magnetic_order": "none"}, "notes_on_the_results": {"notes": ["The band edges are HSE06's, by our DFT code, 1.8 eV apart. Aligned by the mean electrostatic potential, HSE06's valence-band top lies 0.25 eV below r²SCAN+rVV10's, and its conduction-band bottom 0.23 eV above r²SCAN+rVV10's, whose gap is 1.36 eV with the supercell's settings. These values leave out spin–orbit coupling, which narrows the ground state's gap by 0.12 eV. Unless it is said below, a deep level stays put while those edges move, so its depth changes by that edge's shift.", "The defect's levels aren't settled, since at a charge of 0 and −2 the whole cell rearranged. Started from the same rearrangement, the perfect supercell gains nothing that matters in PBEsol, so the rearrangement is the defect's own, and reaches too far for this cell.", "The study goes on without counting those runs of the defect, so none of the numbers below is settled. As the Fermi level rises through the gap, the defect's charge goes from 0 to −2. (0/−2) lies 1.03 eV above the valence-band top and 0.81 eV below the conduction-band bottom. It takes more than one electron at once (negative U), and there the charge −1 lies 0.18 eV higher.", "At a charge of −2, it has 3 Te at 2.05 to 2.14 Å, where O had 2 Te at 1.98 Å, and lies 0.3 Å off the site. At a charge of 0, it has 1 Se at 1.97 Å and 3 Te at 2.13 to 2.36 Å, where O had 2 Te at 1.98 Å, and lies 1.3 Å off the site.", "Formation energy, not settled: 3.65 eV with the Fermi level in mid-gap (3.65 eV at the valence-band top and 2.03 eV at the conduction-band bottom), under the conditions of growth that favour the defect most, with chemical potentials, counted from the elements at 0 K, of −0.83 eV for C and −1.66 eV for O, in equilibrium with elemental Se, solid TeO₂ from the Materials Project, solid TeSe₂ from the Materials Project and solid CO₂ from the Materials Project. These energies put the crystal 111 meV per atom above its competing phases of other formulas, so it is taken as level with them, which narrows the chemical potentials' range or fixes them.", "At a charge of −1 the defect can capture an electron from the conduction-band bottom, which frees 0.99 eV. Its luminescence isn't settled, since its levels aren't, so these numbers are only for information. The atoms then move, by 12.1 amu^½ Å in mass-weighted distance, and give 0.72 eV to phonons, so the emission peaks at 0.26 eV. Of that relaxation, 0.14 eV is the correction for the cell's size, mostly for the ions' polarisation beyond it. The motion and its forces are only those within the cell. By the forces that set off that motion, the phonons' mean energy is 13 meV, and so the Huang–Rhys factor is 56. That makes the band 0.23 eV wide at half its height in the cold, and 0.46 eV at 300 K. The two states' parabolas cross 0.02 eV up, which is the classical barrier to capture without light. Any error in HSE06's gap passes into these energies. This capture is at the level (−1/−2), 0.85 eV above the valence-band top and 0.99 eV below the conduction-band bottom. That isn't among the levels above, since the state at a charge of −1 misses being stable by 0.18 eV where it comes nearest. In that state, with one unpaired electron and 65% of the atoms' spin on two Se, it has 1 Se at 1.95 Å and 3 Te at 2.13 to 2.27 Å, where O had 2 Te at 1.98 Å, and lies 1.2 Å off the site.", "At a charge of 0 and −2 at least one starting structure didn't settle, or rearranged the whole cell, and is left out. No run was made at a positive charge, since the search stops where PBEsol shows no level of the defect's own for more holes, so such a state isn't ruled out.", "These further numbers aren't settled. States at a charge of 0 and −2 aren't counted, since the whole cell rearranged. If they are counted, then by r²SCAN+rVV10's own states, at 0, −1 and −2, (0/−2) lies 0.84 eV below the conduction-band bottom. The formation energy in mid-gap is then 3.29 eV, under the conditions of growth that favour the defect most."]}, "run_times": {"this_property": ["Our DFT code, r²SCAN single point, 2 runs (10 atoms): 13 s (40 k-points) and 36 s (162 k-points) on 4 vCPUs (Intel Xeon 6975P-C).", "Our DFT code, r²SCAN single point with band energies, 2 runs (10 atoms, 40 k-points): 20 s (bands at 97 k-points) and 48 s (bands at 155 k-points) on 4 vCPUs.", "Our DFT code, r²SCAN single point with band energies (10 atoms, 40 k-points, bands at 45 k-points): 3 s on one H100 GPU.", "Our DFT code, r²SCAN single point with band energies (10 atoms, 84 k-points, bands at 4 k-points): 9 s on 16 vCPUs (AMD EPYC).", "Our DFT code, HSE06 single point with band energies (10 atoms, 84 k-points, bands at 9 k-points): 4.6 min on 32 vCPUs (AMD EPYC).", "Our DFT code, r²SCAN DFPT Γ-point phonons, permittivity and Born charges with their ground state (10 atoms, 80 k-points, further k-points of its own for the field's response): 97 s on 16 vCPUs (AMD EPYC).", "pydefect, finite-size charge corrections, 21 runs: 2 to 3 s each on 4 vCPUs, summing to 46 s.", "Its runs, timed or not, include those on the perfect crystal, and any on an element, but not those behind its hull of competing phases."]}}